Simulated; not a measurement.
{"formula": "Y2CuSi2", "space_group": "C2/m", "property": "magnetic moments under pressure", "method": {"name": "r²SCAN, from cells of slightly less and more volume with the shape and atoms relaxed, at 0 K", "program": "dft", "known_error": "In our tests of r²SCAN on three strongly magnetic metals, the net moment's fall with pressure was within 12% of the measured one in two of them, but three times too small in YFe₂, and in 29 crystals whose d ln m/d ln V was 1 or more, another meta-GGA found no magnetic order in half, and typically differed by a factor of two in the rest."}, "notes": ["The remaining notes are on the crystal's structure and ground state.", "r²SCAN can give a metal moments that are too large, or that the real one lacks, and can choose the wrong order."], "caution": "The crystal's structure or ground state is in some doubt; see the notes after the results.", "structure": {"cell": {"a": 10.374, "b": 4.198, "c": 10.133, "beta": 118.64}, "sites": [["Y", "4i", 0.0092, 0, 0.3276], ["Y", "4i", 0.1898, 0, 0.1016], ["Cu", "4i", 0.2727, 0, 0.6428], ["Si", "4i", 0.3613, 0, 0.4359], ["Si", "4i", 0.4909, 0, 0.1174]], "relaxed_in": "r²SCAN", "starting_structure": "a calculated one from the Alexandria database"}, "values": {"log_moment_slope_with_log_volume": 0.19, "hydrostatic_bulk_modulus_GPa": 97.1}, "ground_state": {"method": "r²SCAN", "program": "dft", "energy_above_hull_meV_per_atom": 44, "magnetic_order": "ferromagnetic", "kind_of_order_is_decided_in_this_method": false}, "notes_on_the_results": {"notes": ["With 2% less and more volume (steps of 0.02 in ln V), and the shape and atoms relaxed, in the same magnetic order, the pressure changes by +2.03 and −1.86 GPa, which is a bulk modulus of 97.1 GPa. Each 1% of volume changes a by 0.37%, b by 0.29% and c by 0.37%, and the angles too.", "The integral of the spin density's size, which is 0.17 μB per atom, changes by −0.38% when squeezed and by +0.38% when stretched, so d ln m/d ln V is 0.19. The net moment changes by −0.002 and +0.002 μB per formula unit.", "The remaining notes are on the crystal's structure and ground state.", "The magnetic order is undecided, since the lowest states are too close to rank with confidence."]}, "run_times": {"this_property": ["r²SCAN relaxation in a fixed cell, 7 runs (10 atoms, 480 k-points, spin-polarised): from 17 s (1 step) to 83 s (4 steps) on 16 vCPUs, summing to 5.8 min."]}}